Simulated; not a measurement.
{"material": "amorphous Sn₆₁Ga₁₈In₁₂Zn₉ oxide", "nominal_atomic_percent": {"Ga": 6.52, "In": 4.35, "O": 63.77, "Sn": 22.1, "Zn": 3.26}, "how_its_cells_were_made": "The learned potential PET-MAD-S 1.6 cooled 6 melts of about 99 atoms (starting temperature 3400 to 3600 K) at 74 to 79 K/ps, with its pressure corrected to DFT's, to 45% of their starting temperature, and then to 300 K in a few ps. VASP, in r²SCAN+rVV10 without spin, then relaxed each glass's atoms and volume at 0 K. Springs kept the hot anions from pairing. So fast a quench leaves more disorder than a real glass has, and the composition may really crystallise or unmix.", "cell": "Number 5 of 6. One cell's values scatter about the glass's.", "atoms_in_the_cell": {"Ga": 6, "In": 4, "O": 62, "Sn": 22, "Zn": 3}, "structure": {"method": "A learned potential's quench, last relaxed in r²SCAN+rVV10 by our DFT code.", "cubic_cell_side_angstrom": 10.648, "positions_angstrom": {"Ga": [[2.8, 7.09, 5.5], [3.99, 1.84, 7.55], [4.49, 9.62, 5.98], [9.64, 4.24, 5.41], [0.46, 4.74, 0.18], [5.33, 1.63, 10.01]], "In": [[6.09, 0.72, 2.03], [2.68, 2.34, 1.72], [6.59, 5.81, 5.74], [6.06, 7.59, 10.48]], "O": [[7.36, 7.93, 1.53], [4.55, 6.54, 6.16], [5.15, 9.41, 7.73], [4.97, 9.54, 2.61], [1.48, 5.84, 9.42], [6.15, 4.76, 7.53], [8.56, 1.08, 5.12], [10.29, 8.48, 0.9], [3.78, 4.07, 9.22], [9.7, 3.41, 0.47], [3.78, 3.32, 6.47], [0.52, 10.43, 5.19], [1.21, 1.45, 0.5], [7.59, 2.43, 2.13], [9.79, 6.3, 10.35], [0.18, 3.3, 6.45], [3.88, 0.75, 6.04], [5.74, 1.5, 4.05], [9.59, 0.42, 10.6], [6.44, 0.29, 0.02], [8.05, 0.17, 7.81], [10.32, 8.24, 8.48], [1.95, 9.59, 2.32], [9.03, 2.65, 8.44], [3.34, 8.8, 4.85], [4.45, 6.67, 9.25], [5.26, 4.53, 1.27], [0.92, 3.09, 2.81], [2.93, 1.25, 3.51], [7.46, 7.21, 7.11], [5.75, 1.78, 8.08], [4.67, 6.87, 1.54], [0.21, 5.77, 1.86], [1.7, 9.5, 10.1], [3.42, 3.89, 3.42], [8.52, 5.74, 5.02], [1.01, 7.8, 5.85], [0.4, 5.43, 4.73], [9.18, 8.95, 6.03], [0.29, 0.68, 7.9], [6.26, 9.23, 5.34], [0.9, 3.5, 9.3], [9.8, 5.77, 7.38], [7.25, 5.81, 9.95], [10.22, 0.54, 2.65], [7.89, 3.37, 6.15], [9.16, 3.37, 3.88], [2.35, 5.65, 6.85], [2.34, 7.15, 0.69], [2.47, 9.16, 7.47], [4.54, 1.8, 1.05], [9.43, 8.05, 3.55], [7.58, 8.51, 9.3], [6.05, 6.77, 3.91], [3.59, 1.02, 9.15], [2.25, 4.41, 1.06], [5.89, 4.16, 4.38], [4.46, 9.06, 10.64], [7.67, 10.17, 3.07], [6.71, 3.02, 10.02], [2.95, 6.39, 3.66], [8.11, 5.32, 2.13]], "Sn": [[9.75, 2.47, 2.23], [6.55, 8.56, 3.33], [9.17, 6.97, 1.75], [7.19, 9.2, 7.17], [1.53, 4.98, 3.14], [8.63, 6.81, 8.73], [4.03, 2.38, 4.68], [9.36, 10.15, 4.23], [0.52, 10.28, 1.04], [0.85, 4.72, 7.71], [7.36, 2.62, 4.32], [0.53, 9.48, 7.04], [3.47, 8.5, 1.69], [4.2, 5.26, 7.67], [3.57, 5.51, 0.01], [7.24, 4.28, 0.75], [10.51, 1.84, 9.55], [4.84, 5.4, 3.07], [9.9, 7.09, 5.32], [3.51, 9.67, 9.04], [0.81, 7.65, 10.07], [7.18, 3.14, 8.04]], "Zn": [[9.5, 1.54, 6.77], [8.01, 10.43, 9.75], [2.17, 10.27, 4.19]]}}, "density": {"method": "The volume that VASP's r²SCAN+rVV10 gave after the learned potential's quench.", "known_error": "It was 4% from the measured density (root mean square) in 45 oxide glasses and dense films.", "g_per_cm3": 6.43}, "thermal_conductivity": {"method": "Calculated by the harmonic theory of Allen and Feldman, in r²SCAN+rVV10 without spin, by our plane-wave PAW DFT code. That relaxed the cell's atoms again at its volume, to 0.003 eV/Å, and found its force constants by perturbation theory, at 500 eV and Γ. They were interpolated to 4×4×4 wavevectors, with the long-ranged forces of the Born charges. A mode's diffusivity sums its couplings to the others by the heat flux, and we gave that sum's delta function a Gaussian's standard deviation of 1.1 meV, which is four spacings of the lower half of the modes. The modes have Bose–Einstein statistics, and the structure is frozen at every temperature. Anharmonicity, the long free paths of sound waves, any electrons' heat and a film's interfaces are left out.", "known_error": "It usually reads low, and it failed its check on films. For about 55 bulk oxide glasses at room temperature, it gave a median 0.8 of the measured value, and 0.65 to 1.1 for eight in ten. About a quarter of those were measured as diffusivities, which we multiplied by our own heat capacities. For 19 oxide and nitride films the median was 0.8 too, but that range was 0.5 to 1.6, and it predicted the changes between one laboratory's films no better than assuming none. In–Zn and In–Ga–Zn oxides read 0.45 to 0.75, and no oxide of Hf or Zr could be checked. Other temperatures are nearly unchecked, and the cold values can be much lower still, as Si₃N₄'s was at 100 K.", "at_300_k_w_per_m_k": 0.829, "along_x_y_and_z_at_300_k_w_per_m_k": [0.834, 0.767, 0.885], "by_temperature_w_per_m_k": {"100 K": 0.447, "150 K": 0.599, "200 K": 0.704, "250 K": 0.777, "300 K": 0.829, "400 K": 0.893, "500 K": 0.928, "600 K": 0.949}}, "dielectric_response": {"method": "Perturbation theory in r²SCAN+rVV10 by our DFT code, on a shifted 2×2×2 mesh, with the ions' part from the harmonic modes at Γ. One soft mode can dominate that part in a cell.", "known_error": "These weren't themselves checked against measurements. In 356 oxide cells both constants were a median 2% above those of a method in VASP, whose static constant erred by about 25% against measured oxides. That one was 1.6 to 1.8 times too high for five of nine films with much La or Zr, and only 0.4 to 0.6 of the four highest measured constants, those of Nb₂O₅, SrTa₂O₆, LaLuO₃ and a bismuth borate.", "electronic_dielectric_constant": 4.25, "static_dielectric_constant": 15.4, "mean_born_charges_e": {"Ga": 3.09, "In": 3.43, "O": -2.07, "Sn": 4.07, "Zn": 2.27}}, "run_times": ["r²SCAN+rVV10 relaxation, perturbation theory with a field and Allen–Feldman sums in our DFT code (97 atoms): 737 s on 16 vCPUs (AMD EPYC)."]}